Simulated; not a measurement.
{"formula": "HgCd2SeS2", "space_group": "Cmc2_1", "property": "point defect", "of": {"defect": "S vacancy"}, "method": {"name": "DD-RSH-CAM supercell at one k-point, with the atoms held where r²SCAN+rVV10 left them after a search in PBEsol, and corrected for its size", "program": "VASP 6.6.1, with our DFT code for the band gap and the permittivities, and pydefect 0.10.1 for the correction", "known_error": "Seven anion vacancies' levels were 0.2 eV from measured ones on average."}, "notes": ["Charges from +2 to 0 were calculated, in a supercell of 48 atoms whose images lie 10.0 Å apart. There, at one mean-value k-point, away from Γ, VASP relaxed eight defect structures with PBEsol, and then, with r²SCAN+rVV10, the best at each charge that the defect held. A relaxation stops, often at its first step in the second functional, once it is predicted to gain under 4 meV more in the first or 8 meV in the second, and that gain is counted. One that runs out of steps may have up to 50 meV left. The size correction (after Kumagai and Oba) uses a static permittivity of 11.2 to 13.3 by axis.", "Only the nearest neighbours are listed, so longer bonds may be left out.", "The remaining notes are on the crystal's structure and ground state.", "Without spin–orbit coupling, a narrow gap in r²SCAN+rVV10 of a compound of Sb, Te, Hg or Tl can be too wide as well as too narrow."], "caution": "Some of these results are doubtful; see the notes after them.", "values": {"host_band_gap_eV": 1.81, "stable_charges": [2, 0], "further_charges_may_be_stable": true, "transition_levels": [{"charges": "+2/0", "above_valence_band_eV": 1.18, "below_conduction_band_eV": 0.62}]}, "structure": {"cell": {"a": 12.623, "b": 7.278, "c": 6.87}, "sites": [["Hg", "4a", 0, 0.1774, 0], ["Cd", "8b", 0.1722, 0.3383, 0.4831], ["Se", "4a", 0, 0.1718, 0.6115], ["S", "8b", 0.1696, 0.3363, 0.114]], "relaxed_in": "r²SCAN+rVV10", "starting_structure": "a calculated one from the Alexandria database"}, "ground_state": {"method": "r²SCAN+rVV10", "program": "our DFT code", "energy_above_hull_meV_per_atom": 29, "magnetic_order": "none"}, "notes_on_the_results": {"notes": ["VASP then ran DD-RSH-CAM on two of the defect's structures and on the perfect cell, with the atoms held. Those are the states that were stable in r²SCAN or might become so, and the hybrid hasn't tested any other charge. The valence-band top is the perfect cell's highest level, moved by r²SCAN's step from its k-point to the true top, and the gap of 1.8 eV is DD-RSH-CAM's by our DFT code. These values leave out spin–orbit coupling, which narrows the ground state's gap by 0.03 eV. DD-RSH-CAM's share of exact exchange falls from 100% at short range to 15% at long range, which is the inverse of the crystal's electronic permittivity, and is half way between at 0.4 Å.", "As the Fermi level rises through the gap, the defect's charge goes from +2 to 0. (+2/0) lies 1.18 eV above the valence-band top and 0.62 eV below the conduction-band bottom. It takes more than one electron at once (negative U), and there the charge +1 lies 0.58 eV higher by a hydrogen-like estimate. No negative state was found to be stable in the gap.", "Counting from the valence-band top, the study from r²SCAN+rVV10's energies, in HSE06's gap of 1.4 eV, has (+2/0) at 0.63 eV. That puts (+2/0) 0.76 eV below HSE06's conduction-band bottom.", "At a charge of +2, its 3 nearest Cd (at first 2.53 Å away) move about 0.6 Å outwards, and its nearest Hg (at first 2.56 Å away) moves about 0.65 Å outwards. At a charge of 0, one Hg atom nearby moves 1.2 Å towards the site, and then has 2 Cd at 2.91 to 2.99 Å, 2 Se at 2.96 to 3.02 Å and 1 S at 3.06 Å.", "No run was made at a negative charge, since the search stops where PBEsol shows no level of the defect's own for more electrons, so such a state isn't ruled out."]}, "run_times": {"this_property": ["Our DFT code, r²SCAN DFPT permittivity and Born charges with their ground state (12 atoms, 72 k-points, further k-points of its own for the field's response): 69 s on 16 vCPUs (AMD EPYC).", "Our DFT code, RPA@r²SCAN dielectric matrix at one q-point with its ground state (12 atoms, 4 k-points, 1,316 empty bands, 150 eV screening cutoff): 50 s on 16 vCPUs (AMD EPYC).", "Our DFT code, DD-RSH-CAM single point (12 atoms, 60 k-points): 3.6 min on 16 vCPUs (AMD EPYC).", "Our DFT code, r²SCAN single point, 2 runs (12 atoms): 14 s (36 k-points) and 27 s (120 k-points) on 4 vCPUs (AMD EPYC).", "Our DFT code, r²SCAN single point with band energies (12 atoms, 72 k-points, bands at 84 k-points): 18 s on 16 vCPUs (AMD EPYC).", "Our DFT code, r²SCAN single point with band energies (12 atoms, 72 k-points, bands at 4 k-points): 24 s on 4 vCPUs (AMD EPYC).", "Our DFT code, HSE06 single point (12 atoms, 60 k-points): 1.8 min on 16 vCPUs (AMD EPYC).", "Our DFT code, r²SCAN single point with band energies (12 atoms, 64 k-points, bands at 4 k-points): 17 s on 4 vCPUs (AMD EPYC).", "Our DFT code, r²SCAN DFPT Γ-point phonons, permittivity and Born charges with their ground state (12 atoms, 72 k-points, further k-points of its own for the field's response): 1.8 min on 16 vCPUs (AMD EPYC).", "pydefect, finite-size charge corrections, 7 runs: 2 to 3 s each on 4 vCPUs, summing to 15 s.", "Its runs, timed or not, include those on the perfect crystal, and the semilocal search for the defect's structures."]}}